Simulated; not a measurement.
{"formula": "NaCdPO4", "space_group": "Pnma", "property": "refractive index and optical absorption", "method": {"name": "r²SCAN by independent particles, moved to HSE06's gap, without excitons, local fields, phonons or spin–orbit coupling", "program": "dft", "known_error": "In our tests on 54 crystals with direct gaps over 1.2 eV, it missed the refractive index measured below the gap by 3% on average, while Abbe numbers were about a quarter too high, and absorption near the edge was often only half the measured."}, "notes": ["The remaining notes are on the crystal's structure and ground state.", "The gap in r²SCAN is typically 20 to 30% too narrow, by our tests."], "values": {"refractive_index_at_long_wavelengths": 1.65, "electronic_permittivity": 2.71, "refractive_index_at_589_nm": 1.66, "refractive_index_at_589_nm_by_polarisation": {"along a": 1.67, "along b": 1.67, "along c": 1.65}, "birefringence_at_long_wavelengths": 0.012, "birefringence_at_589_nm": 0.013, "abbe_number": 60, "onset_of_direct_absorption_at_1_per_μm_eV": 5.96, "onset_above_band_gap_eV": 1.06, "onset_of_direct_absorption_at_10_per_μm_eV": 6.68, "direct_absorption_at_589_nm_per_μm": 0, "efficiency_of_an_ideal_solar_cell_0.5_μm_thick_by_direct_absorption_percent": 0.0}, "structure": {"cell": {"a": 10.86, "b": 6.512, "c": 5.042}, "sites": [["Na", "4a", 0, 0, 0], ["Cd", "4c", 0.2149, 0.25, 0.4825], ["P", "4c", 0.3975, 0.25, 0.9302], ["O", "4c", 0.0306, 0.25, 0.677], ["O", "4c", 0.3946, 0.25, 0.234], ["O", "8d", 0.1698, 0.5615, 0.3065]], "relaxed_in": "r²SCAN", "starting_structure": "a calculated one from the Materials Project"}, "ground_state": {"method": "r²SCAN", "program": "dft", "energy_above_hull_meV_per_atom": 0, "magnetic_order": "none"}, "notes_on_the_results": {"notes": ["Every transition is moved up by 1.15 eV, which makes the least direct gap 4.90 eV, as in HSE06. That is also its band gap.", "The transition across r²SCAN's least direct gap, at Γ, is forbidden or nearly so: its Kane energy 2|p|²/m is under 0.01 eV. The first transition at that point whose mean Kane energy is 1 eV or more lies 1.57 eV higher.", "Direct absorption that is under 1 per μm, but can still matter in a thick piece, begins at the least direct gap of 4.90 eV.", "Some polarisation reaches 1 per μm at 5.56 eV, and at 6.24 eV all of them do, a spread of 0.68 eV. By axis, it is first reached at 5.97 eV along a, 5.56 eV along b and 6.24 eV along c.", "Up to 12 eV, the mean ε₂, smoothed by 0.1 eV, has a peak of 1.6 at 7.6 eV.", "The onsets share the error of HSE06's gap. In our tests on crystals other than halides to which it gave 4 to 6 eV, HSE06 missed 14 measured band gaps by 0.4 eV on average, nearly always too narrow, and 28 edges of absorption by as much, either way."]}, "run_times": {"this_property": ["HSE06 single point with band energies (28 atoms, 18 k-points, bands at 6 k-points): 25 s on 16 vCPUs (AMD EPYC).", "r²SCAN single point with independent-particle optics (28 atoms, 48 k-points, 24-point k-mesh for the optics, 195 bands, k·p interpolation between the k-points): 1.7 min on 4 vCPUs (AMD EPYC).", "r²SCAN single point with independent-particle optics (28 atoms, 48 k-points, 1 k-point for the optics, 47 empty bands): 32 s on 4 vCPUs (AMD EPYC).", "Together these used 16 vCPU-minutes."]}}